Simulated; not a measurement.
{"formula": "La3Cu2In7", "space_group": "Cmmm", "property": "plasma frequency and Fermi velocity", "method": {"name": "r²SCAN", "program": "The DFT code and BoltzTraP2 26.3.1", "known_error": "In our tests on 28 metals, its plasma frequencies missed the measured ones by 13% in the median and were mostly too high, most of all in the magnets Fe and FeSn, at 1.7 and 2.6 times the measured."}, "notes": ["BoltzTraP2 interpolated the bands from 4199 irreducible k-points. The sums over the Fermi surface are at 300 K, without spin–orbit coupling. The plasma frequency is Drude's, unscreened. All electrons are taken to have one mean free path λ, which isn't calculated. Correlations that make electrons heavier are left out."], "values": {"plasma_frequency_eV": 3.68, "rms_fermi_velocity_1e5_m_per_s": 4.93, "resistivity_times_mean_free_path_1e-16_ohm_m2": 19.5, "lowest_plasma_frequency_eV": 1.98, "highest_plasma_frequency_eV": 4.42, "resistivity_times_mean_free_path_along_best_axis_1e-16_ohm_m2": 14.6, "resistivity_times_mean_free_path_along_worst_axis_1e-16_ohm_m2": 55.5}, "structure": {"cell": {"a": 4.631, "b": 28.56, "c": 4.601}, "sites": [["La", "2a", 0, 0, 0], ["La", "4j", 0, 0.3168, 0.5], ["Cu", "4i", 0, 0.1322, 0], ["In", "2c", 0.5, 0, 0.5], ["In", "4i", 0, 0.2218, 0], ["In", "4i", 0, 0.4129, 0], ["In", "4j", 0, 0.0869, 0.5]], "relaxed_in": "r²SCAN", "starting_structure": "a calculated one from the Alexandria database"}, "ground_state": {"method": "r²SCAN", "program": "dft", "energy_above_hull_meV_per_atom": 28, "magnetic_order": "none"}, "notes_on_the_results": {"notes": ["The plasma frequency is 4.42 eV along a, 4.15 along c and 1.98 along b, with a root mean square of 3.68. On their own k-mesh, these sums have 0.54 states per eV and atom at the Fermi level.", "The resistivity times λ is 14.6 × 10⁻¹⁶ Ω m² along a, 14.9 along c and 55.5 along b, with a harmonic mean of 19.5.", "The remaining notes are on the crystal's structure and ground state.", "The crystal's relaxation began in space group P2/m with 12 atoms in the primitive cell, and ended within 0.03 Å of the higher symmetry of space group Cmmm."]}, "run_times": {"this_property": ["r²SCAN single point with band energies, 11 runs (12 atoms, 168 k-points): from 13 s (bands at 80 k-points) to 86 s (bands at 1,400 k-points) on 16 vCPUs, summing to 9.2 min.", "BoltzTraP2, band interpolation and Boltzmann transport, 4 runs (12 atoms, 7 bands): from 2 s (80 irreducible k-points) to 12 s (1,473 irreducible k-points) on 4 vCPUs (AMD EPYC), summing to 22 s.", "BoltzTraP2, band interpolation and Boltzmann transport (12 atoms, 7 bands, 4,199 irreducible k-points): 45 s on 32 vCPUs (AMD EPYC).", "Together these used 2.9 vCPU-hours."]}}